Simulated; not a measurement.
{"series": "Responses to fields and strains: AlN with n Mg on cation sites and n Sn on cation sites, in a cell of 48 formula units, stress-free", "what_changes": "the number n", "about": "These values are gathered from the members' own records, and the series may have further members that aren't given here. A pair of members is compared in the methods that have both. The methods disagree on it if two put it in opposite orders, each by more than any stated margin, and it's otherwise too close to tell if one is within that margin. Signs are counted likewise. A percentage is null where the mean size is within the margin. Agreement between methods doesn't show that they're right.", "quantities": [{"quantity": "the wurtzite phase's static permittivity along c", "methods_and_checks": ["DFT, for one domain at 0 K, from structures that the learned potential PET-MAD proposed. Each functional has its own relaxations. Against measurements, the static permittivity of stress-free cells in r²SCAN+rVV10 had errors of −35 to +15% (9 values) in AlN and its alloys."], "members": [{"member": "n = 0 (Al48N48)", "r²SCAN+rVV10": 9.15, "r²SCAN": 9.17, "PBEsol": 9.79, "LDA": 9.53, "HSE06": 9.15}, {"member": "n = 2 (Al44Mg2Sn2N48)", "r²SCAN+rVV10": 9.41, "r²SCAN": 9.44, "PBEsol": 10.09, "LDA": 9.81, "HSE06": 9.38}, {"member": "n = 4 (Al40Mg4Sn4N48)", "r²SCAN+rVV10": 9.93, "r²SCAN": 9.95, "PBEsol": 10.67, "LDA": 10.36, "HSE06": 9.84}, {"member": "n = 6 (Al36Mg6Sn6N48)", "r²SCAN+rVV10": 10.16, "r²SCAN": 10.18, "PBEsol": 10.93, "LDA": 10.62, "HSE06": 10.02}, {"member": "n = 8 (Al32Mg8Sn8N48)", "r²SCAN+rVV10": 10.25, "r²SCAN": 10.27, "PBEsol": 11.04, "LDA": 10.71, "HSE06": 10.08}, {"member": "n = 12 (Al24Mg12Sn12N48)", "r²SCAN+rVV10": 10.8, "r²SCAN": 10.81, "PBEsol": 11.72, "LDA": 11.35, "HSE06": 10.51}], "agreement": {"margin": 0.05, "all methods": {"on_each_member's_sign": {"agree": 6, "disagree": 0}, "on_each_pair's_order": {"agree": 15, "disagree": 0}}, "r²SCAN against r²SCAN+rVV10": {"on_each_member's_sign": {"agree": 6, "disagree": 0}, "on_each_pair's_order": {"agree": 15, "disagree": 0}, "mean_difference": 0.02, "mean_absolute_difference_as_percent_of_the_mean_size": 0.2, "mean_absolute_difference_in_changes_between_members_as_percent_of_their_mean_size": 0.9}, "PBEsol against r²SCAN+rVV10": {"on_each_member's_sign": {"agree": 6, "disagree": 0}, "on_each_pair's_order": {"agree": 15, "disagree": 0}, "mean_difference": 0.757, "mean_absolute_difference_as_percent_of_the_mean_size": 7.6, "mean_absolute_difference_in_changes_between_members_as_percent_of_their_mean_size": 16.0}, "LDA against r²SCAN+rVV10": {"on_each_member's_sign": {"agree": 6, "disagree": 0}, "on_each_pair's_order": {"agree": 15, "disagree": 0}, "mean_difference": 0.447, "mean_absolute_difference_as_percent_of_the_mean_size": 4.5, "mean_absolute_difference_in_changes_between_members_as_percent_of_their_mean_size": 9.6}, "HSE06 against r²SCAN+rVV10": {"on_each_member's_sign": {"agree": 6, "disagree": 0}, "on_each_pair's_order": {"agree": 15, "disagree": 0}, "mean_difference": -0.12, "mean_absolute_difference_as_percent_of_the_mean_size": 1.2, "mean_absolute_difference_in_changes_between_members_as_percent_of_their_mean_size": 17.5}}}, {"quantity": "the wurtzite phase's e33, in C/m²", "methods_and_checks": ["DFT, for one domain at 0 K, from structures that the learned potential PET-MAD proposed. Each functional has its own relaxations. Against measurements, the constants e of stress-free cells in r²SCAN+rVV10 had errors of −13 to +24% (14 values) in AlN and its alloys."], "members": [{"member": "n = 0 (Al48N48)", "r²SCAN+rVV10": 1.51, "r²SCAN": 1.46, "PBEsol": 1.59, "LDA": 1.64, "HSE06": 1.53}, {"member": "n = 2 (Al44Mg2Sn2N48)", "r²SCAN+rVV10": 1.54, "r²SCAN": 1.49, "PBEsol": 1.6, "LDA": 1.66, "HSE06": 1.55}, {"member": "n = 4 (Al40Mg4Sn4N48)", "r²SCAN+rVV10": 1.64, "r²SCAN": 1.59, "PBEsol": 1.69, "LDA": 1.76, "HSE06": 1.64}, {"member": "n = 6 (Al36Mg6Sn6N48)", "r²SCAN+rVV10": 1.63, "r²SCAN": 1.57, "PBEsol": 1.66, "LDA": 1.74, "HSE06": 1.61}, {"member": "n = 8 (Al32Mg8Sn8N48)", "r²SCAN+rVV10": 1.55, "r²SCAN": 1.49, "PBEsol": 1.57, "LDA": 1.65, "HSE06": 1.53}, {"member": "n = 12 (Al24Mg12Sn12N48)", "r²SCAN+rVV10": 1.6, "r²SCAN": 1.53, "PBEsol": 1.6, "LDA": 1.68, "HSE06": 1.56}], "agreement": {"margin": 0.015, "all methods": {"on_each_member's_sign": {"agree": 6, "disagree": 0}, "on_each_pair's_order": {"agree": 9, "disagree": 1, "too_close_to_tell": 5}}, "r²SCAN against r²SCAN+rVV10": {"on_each_member's_sign": {"agree": 6, "disagree": 0}, "on_each_pair's_order": {"agree": 13, "disagree": 0, "too_close_to_tell": 2}, "mean_difference": -0.0567, "mean_absolute_difference_as_percent_of_the_mean_size": 3.6, "mean_absolute_difference_in_changes_between_members_as_percent_of_their_mean_size": 14.4}, "PBEsol against r²SCAN+rVV10": {"on_each_member's_sign": {"agree": 6, "disagree": 0}, "on_each_pair's_order": {"agree": 9, "disagree": 1, "too_close_to_tell": 5}, "mean_difference": 0.04, "mean_absolute_difference_as_percent_of_the_mean_size": 2.5, "mean_absolute_difference_in_changes_between_members_as_percent_of_their_mean_size": 55.7}, "LDA against r²SCAN+rVV10": {"on_each_member's_sign": {"agree": 6, "disagree": 0}, "on_each_pair's_order": {"agree": 12, "disagree": 0, "too_close_to_tell": 3}, "mean_difference": 0.11, "mean_absolute_difference_as_percent_of_the_mean_size": 7.0, "mean_absolute_difference_in_changes_between_members_as_percent_of_their_mean_size": 33.0}, "HSE06 against r²SCAN+rVV10": {"on_each_member's_sign": {"agree": 6, "disagree": 0}, "on_each_pair's_order": {"agree": 11, "disagree": 0, "too_close_to_tell": 4}, "mean_difference": -0.00833, "mean_absolute_difference_as_percent_of_the_mean_size": 1.2, "mean_absolute_difference_in_changes_between_members_as_percent_of_their_mean_size": 42.3}}}, {"quantity": "the wurtzite phase's d33 with its plane clamped, in pm/V", "methods_and_checks": ["DFT, for one domain at 0 K, from structures that the learned potential PET-MAD proposed. Each functional has its own relaxations. Against measurements, the constants d of stress-free cells in r²SCAN+rVV10 had errors of −22 to +28% (9 values) in AlN and its alloys."], "members": [{"member": "n = 0 (Al48N48)", "r²SCAN+rVV10": 3.92, "r²SCAN": 3.81, "PBEsol": 4.48, "LDA": 4.43, "HSE06": 4.02}, {"member": "n = 2 (Al44Mg2Sn2N48)", "r²SCAN+rVV10": 4.22, "r²SCAN": 4.1, "PBEsol": 4.77, "LDA": 4.72, "HSE06": 4.29}, {"member": "n = 4 (Al40Mg4Sn4N48)", "r²SCAN+rVV10": 4.87, "r²SCAN": 4.72, "PBEsol": 5.43, "LDA": 5.4, "HSE06": 4.89}, {"member": "n = 6 (Al36Mg6Sn6N48)", "r²SCAN+rVV10": 5.14, "r²SCAN": 4.96, "PBEsol": 5.66, "LDA": 5.64, "HSE06": 5.09}, {"member": "n = 8 (Al32Mg8Sn8N48)", "r²SCAN+rVV10": 5.02, "r²SCAN": 4.85, "PBEsol": 5.46, "LDA": 5.45, "HSE06": 4.94}, {"member": "n = 12 (Al24Mg12Sn12N48)", "r²SCAN+rVV10": 5.76, "r²SCAN": 5.53, "PBEsol": 6.16, "LDA": 6.16, "HSE06": 5.59}], "agreement": {"margin": 0.05, "all methods": {"on_each_member's_sign": {"agree": 6, "disagree": 0}, "on_each_pair's_order": {"agree": 14, "disagree": 0, "too_close_to_tell": 1}}, "r²SCAN against r²SCAN+rVV10": {"on_each_member's_sign": {"agree": 6, "disagree": 0}, "on_each_pair's_order": {"agree": 15, "disagree": 0}, "mean_difference": -0.16, "mean_absolute_difference_as_percent_of_the_mean_size": 3.3, "mean_absolute_difference_in_changes_between_members_as_percent_of_their_mean_size": 6.6}, "PBEsol against r²SCAN+rVV10": {"on_each_member's_sign": {"agree": 6, "disagree": 0}, "on_each_pair's_order": {"agree": 14, "disagree": 0, "too_close_to_tell": 1}, "mean_difference": 0.505, "mean_absolute_difference_as_percent_of_the_mean_size": 10.5, "mean_absolute_difference_in_changes_between_members_as_percent_of_their_mean_size": 9.8}, "LDA against r²SCAN+rVV10": {"on_each_member's_sign": {"agree": 6, "disagree": 0}, "on_each_pair's_order": {"agree": 14, "disagree": 0, "too_close_to_tell": 1}, "mean_difference": 0.478, "mean_absolute_difference_as_percent_of_the_mean_size": 9.9, "mean_absolute_difference_in_changes_between_members_as_percent_of_their_mean_size": 7.3}, "HSE06 against r²SCAN+rVV10": {"on_each_member's_sign": {"agree": 6, "disagree": 0}, "on_each_pair's_order": {"agree": 14, "disagree": 0, "too_close_to_tell": 1}, "mean_difference": -0.0183, "mean_absolute_difference_as_percent_of_the_mean_size": 1.7, "mean_absolute_difference_in_changes_between_members_as_percent_of_their_mean_size": 15.4}}}, {"quantity": "the wurtzite phase's thickness coupling kt², in %", "methods_and_checks": ["DFT, for one domain at 0 K, from structures that the learned potential PET-MAD proposed. Each functional has its own relaxations. Against measurements, the coupling of stress-free cells in r²SCAN+rVV10 had errors of −4 to +94% (7 values) in AlN and its alloys."], "members": [{"member": "n = 0 (Al48N48)", "r²SCAN+rVV10": 6.8, "r²SCAN": 6.4, "PBEsol": 7.6, "LDA": 7.9, "HSE06": 7.1}, {"member": "n = 2 (Al44Mg2Sn2N48)", "r²SCAN+rVV10": 7.2, "r²SCAN": 6.8, "PBEsol": 7.9, "LDA": 8.3, "HSE06": 7.4}, {"member": "n = 4 (Al40Mg4Sn4N48)", "r²SCAN+rVV10": 8.3, "r²SCAN": 7.8, "PBEsol": 8.9, "LDA": 9.4, "HSE06": 8.4}, {"member": "n = 6 (Al36Mg6Sn6N48)", "r²SCAN+rVV10": 8.5, "r²SCAN": 7.9, "PBEsol": 8.9, "LDA": 9.5, "HSE06": 8.5}, {"member": "n = 8 (Al32Mg8Sn8N48)", "r²SCAN+rVV10": 7.9, "r²SCAN": 7.4, "PBEsol": 8.1, "LDA": 8.6, "HSE06": 7.8}, {"member": "n = 12 (Al24Mg12Sn12N48)", "r²SCAN+rVV10": 8.8, "r²SCAN": 8.1, "PBEsol": 8.7, "LDA": 9.3, "HSE06": 8.6}], "agreement": {"margin": 0.15, "all methods": {"on_each_member's_sign": {"agree": 6, "disagree": 0}, "on_each_pair's_order": {"agree": 12, "disagree": 2, "too_close_to_tell": 1}}, "r²SCAN against r²SCAN+rVV10": {"on_each_member's_sign": {"agree": 6, "disagree": 0}, "on_each_pair's_order": {"agree": 14, "disagree": 0, "too_close_to_tell": 1}, "mean_difference": -0.517, "mean_absolute_difference_as_percent_of_the_mean_size": 6.5, "mean_absolute_difference_in_changes_between_members_as_percent_of_their_mean_size": 14.7}, "PBEsol against r²SCAN+rVV10": {"on_each_member's_sign": {"agree": 6, "disagree": 0}, "on_each_pair's_order": {"agree": 12, "disagree": 2, "too_close_to_tell": 1}, "mean_difference": 0.433, "mean_absolute_difference_as_percent_of_the_mean_size": 5.9, "mean_absolute_difference_in_changes_between_members_as_percent_of_their_mean_size": 43.4}, "LDA against r²SCAN+rVV10": {"on_each_member's_sign": {"agree": 6, "disagree": 0}, "on_each_pair's_order": {"agree": 12, "disagree": 1, "too_close_to_tell": 2}, "mean_difference": 0.917, "mean_absolute_difference_as_percent_of_the_mean_size": 11.6, "mean_absolute_difference_in_changes_between_members_as_percent_of_their_mean_size": 30.1}, "HSE06 against r²SCAN+rVV10": {"on_each_member's_sign": {"agree": 6, "disagree": 0}, "on_each_pair's_order": {"agree": 13, "disagree": 0, "too_close_to_tell": 2}, "mean_difference": 0.05, "mean_absolute_difference_as_percent_of_the_mean_size": 1.9, "mean_absolute_difference_in_changes_between_members_as_percent_of_their_mean_size": 24.5}}}, {"quantity": "the wurtzite phase's C33, in GPa", "methods_and_checks": ["DFT, for one domain at 0 K, from structures that the learned potential PET-MAD proposed. Each functional has its own relaxations. Against measurements, the stiffness of stress-free cells in r²SCAN+rVV10 had errors of −16 to +14% (19 values) in AlN and its alloys."], "members": [{"member": "n = 0 (Al48N48)", "r²SCAN+rVV10": 384.0, "r²SCAN": 384.0, "PBEsol": 354.0, "LDA": 371.0, "HSE06": 381.0}, {"member": "n = 2 (Al44Mg2Sn2N48)", "r²SCAN+rVV10": 364.0, "r²SCAN": 364.0, "PBEsol": 336.0, "LDA": 352.0, "HSE06": 362.0}, {"member": "n = 4 (Al40Mg4Sn4N48)", "r²SCAN+rVV10": 337.0, "r²SCAN": 337.0, "PBEsol": 312.0, "LDA": 327.0, "HSE06": 336.0}, {"member": "n = 6 (Al36Mg6Sn6N48)", "r²SCAN+rVV10": 317.0, "r²SCAN": 316.0, "PBEsol": 294.0, "LDA": 309.0, "HSE06": 317.0}, {"member": "n = 8 (Al32Mg8Sn8N48)", "r²SCAN+rVV10": 309.0, "r²SCAN": 308.0, "PBEsol": 288.0, "LDA": 302.0, "HSE06": 310.0}, {"member": "n = 12 (Al24Mg12Sn12N48)", "r²SCAN+rVV10": 278.0, "r²SCAN": 277.0, "PBEsol": 260.0, "LDA": 273.0, "HSE06": 280.0}], "agreement": {"margin": 1.5, "all methods": {"on_each_member's_sign": {"agree": 6, "disagree": 0}, "on_each_pair's_order": {"agree": 15, "disagree": 0}}, "r²SCAN against r²SCAN+rVV10": {"on_each_member's_sign": {"agree": 6, "disagree": 0}, "on_each_pair's_order": {"agree": 15, "disagree": 0}, "mean_difference": -0.5, "mean_absolute_difference_as_percent_of_the_mean_size": 0.2, "mean_absolute_difference_in_changes_between_members_as_percent_of_their_mean_size": 1.3}, "PBEsol against r²SCAN+rVV10": {"on_each_member's_sign": {"agree": 6, "disagree": 0}, "on_each_pair's_order": {"agree": 15, "disagree": 0}, "mean_difference": -24.2, "mean_absolute_difference_as_percent_of_the_mean_size": 7.3, "mean_absolute_difference_in_changes_between_members_as_percent_of_their_mean_size": 11.6}, "LDA against r²SCAN+rVV10": {"on_each_member's_sign": {"agree": 6, "disagree": 0}, "on_each_pair's_order": {"agree": 15, "disagree": 0}, "mean_difference": -9.17, "mean_absolute_difference_as_percent_of_the_mean_size": 2.8, "mean_absolute_difference_in_changes_between_members_as_percent_of_their_mean_size": 8.0}, "HSE06 against r²SCAN+rVV10": {"on_each_member's_sign": {"agree": 6, "disagree": 0}, "on_each_pair's_order": {"agree": 15, "disagree": 0}, "mean_difference": -0.5, "mean_absolute_difference_as_percent_of_the_mean_size": 0.5, "mean_absolute_difference_in_changes_between_members_as_percent_of_their_mean_size": 4.9}}}]}